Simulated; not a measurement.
{"formula": "LiNbO3", "space_group": "R3c", "property": "the elastic constants, and the bulk, shear and Young's moduli, in HSE06", "method": {"name": "small strains in HSE06, starting from the crystal as relaxed in HSE06", "program": "dft", "run_in": "HSE06", "as_run": ["The DFT code strained the relaxed crystal in HSE06. Its stresses are corrected for a coarse k-mesh by runs of r²SCAN."], "in_general": "The crystal is relaxed in HSE06, with D3 dispersion if its ground state is in HSE06+D3 or has layers, chains or molecules, and strained slightly along each independent direction, in its magnetic order. Each cell's atoms are relaxed on a coarse k-mesh, and r²SCAN's change of stress on a fine one corrects for that, except in magnetic, correlated or nearly gapless insulators. The moduli are Hill's means at 0 K. The DFT code relaxes the crystal and each strained cell's atoms, and gives the stresses. Our own scripts combine them and fit the constants."}, "notes": ["The DFT code strained the relaxed crystal in HSE06. Its stresses are corrected for a coarse k-mesh by runs of r²SCAN."], "structure": {"cell": {"a": 5.133, "c": 13.843}, "sites": [["Li", "6a", 0, 0, 0], ["Nb", "6a", 0, 0, 0.2186], ["O", "18b", 0.0477, 0.3427, 0.2817]], "relaxed_in": "HSE06", "starting_structure": "a measured one from the Crystallography Open Database"}, "values": {"bulk_modulus_in_HSE06_in_GPa": 115, "shear_modulus_in_HSE06_in_GPa": 65, "Young's_modulus_in_HSE06_in_GPa": 165}, "notes_on_the_results": {"notes": ["Elastic constants in GPa (atoms relaxed under strains of about 1%, x along a and y in the plane of a and b): C₁₁ = 205, C₁₂ = 61.0, C₁₃ = 66.0, C₃₃ = 243, C₄₄ = 55.6, C₁₄ = 12.9.", "A polycrystal, by Hill's mean: bulk modulus 115 GPa, shear modulus 65.4 GPa, Young's modulus 165 GPa, Poisson's ratio 0.26.", "Held at the hybrid's lattice and not its own, and with its atoms relaxed, r²SCAN gives a bulk modulus of 120 GPa and a shear modulus of 68.3 GPa."]}, "run_times": {"this_calculation": ["r²SCAN relaxation in a fixed cell for the elastic constants (10 atoms, 6×6×6 k-mesh, 6 steps): 20 s on 4 vCPUs (AMD EPYC).", "r²SCAN relaxation in a fixed cell for the elastic constants, 4 runs (10 atoms, 6×6×6 k-mesh): from 23 s to 26 s (both of those: 9 steps) on 16 vCPUs (AMD EPYC), summing to 98 s.", "HSE06 relaxation in a fixed cell for the elastic constants, 4 runs (10 atoms, 3×3×3 k-mesh): from 48 s (6 steps) to 70 s (7 steps) on 16 vCPUs (AMD EPYC), summing to 3.8 min.", "r²SCAN single point for the elastic constants, 8 runs (10 atoms): from 7 s (3×3×3 k-mesh) to 17 s (6×6×6 k-mesh) on 4 vCPUs, summing to 76 s.", "Together these used 93 vCPU-minutes."]}}